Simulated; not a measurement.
{"material": "amorphous Si₀.₈Al₀.₂O₀.₇₆N₀.₇₆ on GaN", "family": "amorphous insulators on GaN and silicon carbide", "design": {"channel": "GaN", "host": "Si", "guest": "Al", "share": 0.2, "nitrogen": 0.5}, "what": "band alignment of amorphous Si₀.₈Al₀.₂O₀.₇₆N₀.₇₆ on GaN(0001)", "method": "The line-up is the mean of 10 stacks in r²SCAN, and the insulator's edges are the median of 5 vibrating cells in dielectric-dependent PBE0. All were quenched with the learned potential PET-MAD. The channel's edges are HSE06's, with spin–orbit coupling. The code is our DFT code, but for the channel's lattice and spin–orbit shift and the permittivity, which are VASP's. The interfaces are abrupt, with no interlayer. A stack has a gap if r²SCAN gives it over 0.3 eV at its one k-point. The others are averaged in, and the barriers are unsound if they are the majority. The optical permittivity is from r²SCAN in VASP.", "check_against_measurements": {"summary": "Barriers for holes were compared with 18 photoemission values from three groups, mostly of simple oxides on GaN. A change of insulator within one group's values was 0.63 eV off, against 1.03 eV for predicting no change, but among the metal oxides alone it was hardly better than predicting no change. Barriers for electrons failed the same check (1.6 eV off, no better than no change), and oxynitrides, the interface's own dipole and the other properties are unchecked.", "properties": {"barrier for holes": {"bar": "missed, with an error in a change of 0.63 eV, where 0.5 was allowed and predicting no change gives 1.03", "least_change_taken_as_resolved": "0.65 eV"}}, "failed": {"barrier for electrons": "an error in a change of 1.63 eV, against a bar of 0.50 and 1.60 for predicting no change"}}, "known_limit": "Against 12 measured cases on GaN and SiC, ten of this method's conduction edges were within about 0.8 eV, as often high as low. MgO's was about 3 eV too low, and that of an oxide of Al and Ti 1.5 eV too high. So a change in the barrier for electrons between insulators was no better than predicting none.", "caveats": ["By our own rule, a cell is partly crystallised if its cations' strongest Bragg peak is over half a perfect crystal's. Glassy ones have 0.15 to 0.4 of it, and some lie between.", "The hybrid's gaps of these glasses can miss those of real films by about 2 eV either way. Silica's is 9.9 eV against a measured 8.9 (Afanas'ev and Stesmans, 2000), and MgO's barriers on GaN are 2.3 eV for holes and 0.1 for electrons, against a measured 1.2 and 2.8 (Supardan and colleagues, 2019)."], "against_photoemission": "This very pair wasn't compared. In the check's SiO₂ on GaN, the barrier for holes is within 0.1 eV of the median of 2 series of measurements (whose values span 1.2 eV). In the check's Si₃N₄ on GaN, the barrier for holes is 0.53 eV above one group's measured value. Nitrogen moves the valence edge, and this design may miss by another amount.", "percent_of_stacks_with_a_gap": 80.0, "channel_gap_ev": 3.154, "values": {"electron_barrier_ev": 2.784, "hole_barrier_ev": 0.177, "insulator_gap_ev": 6.115, "density_g_cm3": 2.576, "optical_permittivity": 2.961}, "standard_errors_of_sampling": {"electron_barrier_ev": 0.324, "hole_barrier_ev": 0.259, "insulator_gap_ev": 0.308, "density_g_cm3": 0.047, "optical_permittivity": 0.045}, "partly_crystallised_but_counted_with_the_rest": {"stacks": "0 of 10", "cells_of_the_glass": "0 of 5"}, "definitions": "The barrier for holes is the channel's valence edge less the insulator's, and that for electrons is the insulator's conduction edge less the channel's. By our own rule, the glass's valence edge passes over one filled level for every 20 anions, which in oxides usually puts it 0.2 to 0.7 eV under the highest, and with nitrogen can put it further. Its conduction edge passes over up to as many empty levels that are spread over fewer than ten atoms.", "run_times": ["r²SCAN and HSE06 on the channel's crystal in our DFT code (4 atoms): 11 s on 16 vCPUs (Intel Xeon).", "melt, quench and vibrations of the glass with PET-MAD, 6 runs (126 atoms): 1,090 to 1,171 s each on 4 vCPUs (Intel Xeon).", "r²SCAN relaxation of the glass in our DFT code, 5 runs (126 atoms): 115 to 308 s each on 16 vCPUs (AMD EPYC, Intel Xeon).", "levels of the glass in our DFT code, once with HSE06 and twice with dielectric-dependent PBE0, 5 runs (126 atoms): 149 to 231 s each on 16 vCPUs (AMD EPYC).", "r²SCAN relaxation of the glass in our DFT code, with no result: 765 s on 16 vCPUs (Intel Xeon).", "melt and quench of the insulator on the channel with PET-MAD, 10 runs (314 atoms): 1,015 to 2,697 s each on 16 vCPUs (AMD EPYC, Intel Xeon).", "r²SCAN relaxation of the stack in our DFT code, 10 runs (404 atoms): 300 to 1,037 s each on 16 vCPUs (AMD EPYC, Intel Xeon)."]}